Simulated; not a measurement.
{"step": "Ni(dmap)2* + H* → Ni(dmap)* + Hdmap*", "abbreviations": {"Hdmap": "1-dimethylamino-2-propanol, C5H13NO", "dmap": "1-dimethylamino-2-propoxide, C5H12NO"}, "face": "Ni(111)", "about": "Part of a network of reactions for the thermal atomic layer deposition of Ni on itself. The slab was cut from the crystal at rev-vdW-DF2's lattice (a = 3.497 Å), and is 6.1 Å thick, with its lowest 50% of atoms held. It's a magnet in rev-vdW-DF2, with up to 0.7 μB on an atom, and the learned potentials that proposed its structures take no spin. In rev-vdW-DF2's tests of this slab with Cl, CO and an adatom, a finer k-mesh than the energies' moved an energy of adsorption by up to 0.01 eV (0.8%), a wider cell (where the site was the same) by 0.007 eV (0.4%), and more held layers by 0.01 eV (0.6%), where the percentages are of those energies' mean size. r²SCAN+rVV10 makes the clean slab a stronger magnet than rev-vdW-DF2 does (0.81 μB an atom against 0.65), and can stand apart on it: counted from CH₄ and H₂, it puts a C atom 0.48 eV higher, against at most 0.13 on the pure metals without spin.", "method": "Plane-wave PAW DFT in our DFT code. rev-vdW-DF2 made the structures and vibrations, from starts that learned potentials proposed, and r²SCAN+rVV10, optB88-vdW and RPBE are single points on those structures. optB88-vdW is close kin to rev-vdW-DF2, so their agreement shows little, and RPBE has no dispersion, so it binds large fragments too weakly. A star marks what is adsorbed. Each fragment is alone in its cell on a clean face, where a film that grows is crowded and rough. Energies are electronic, with no zero-point energy unless they say so. The slab is Ni100, with its lowest 50 atoms held, in a cell of 1.32 nm² by 25 Å, with a dipole correction. Its k-mesh is 2×2 shifted for structures and 2×2 shifted for energies, which are extrapolated from a Gaussian smearing of 0.2 eV. Each energy had a search for lower electronic states. rev-vdW-DF2's also tested for a magnet, and the other methods have spin only where it found one. Wavenumbers are with the slab held still, so by the reduced mass the stretch of a bond to one of its atoms is too low, by up to about half where that atom is much the lighter. Reactants and products are each at their lowest found, and apart, from runs that aren't among those timed here. For a metal complex that any cycle doses, a whole silane, H2, O2, O3 and N2O, that is only among the forms in which it lands from the gas. Atoms count as bonded within 1.22 times the sum of their covalent radii plus 0.1 Å, and hollows of different stacking aren't told apart.", "search": "The learned potential PET-MAD began 64 scans, and refined the lowest. Another learned potential climbed from 32 copies of the lowest tops. DFT tried 1 of the lowest paths, and a lower one may exist. Moves between sites and conformers are taken to be faster than the step. One calculator jumped between all these structures, which is the likely cause of any warning on its trajectory's energy.", "known_errors": ["Against 15 barriers of small molecules on Ru, Rh, Ir and NiAl, derived from measurements (three are those of functionals that match molecular beams, one of them RPBE), the mean absolute error was 0.41 eV (46% of the mean size) in rev-vdW-DF2, 0.50 (55%) in r²SCAN+rVV10, 0.35 (39%) in optB88-vdW and 0.16 (18%) in RPBE. On average rev-vdW-DF2 put the 7 from the gas 0.56 eV (77%) too low, the 5 splittings on the surface 0.29 eV (31%) too low and the 3 recombinations 0.28 eV (22%) too high. In rev-vdW-DF2, 29 differences between them of over 0.2 eV (0.87 on average) were 58% off, and 86% had the right sign. So rev-vdW-DF2 missed our pass mark (0.2 eV and 25%, with differences under 50% off and 85% right in sign). RPBE met it. Trends between faces are barely tested. No measured case had a halogen, a precursor or a large ligand, or was on Mo or a silicide.", "In all 26 whole reactions that were checked against tabulated enthalpies (of metal halides, carbonyls and RuO₄), all four methods put the way from the gaseous precursor to the film too far uphill, by a mean 1.6 to 1.9 eV a molecule (47% to 57% of the mean size). Their spread doesn't show this error, and how it's shared among the steps is unknown.", "A random 162 steps were searched again on PET-MAD alone, about three times as hard and from another seed. In rev-vdW-DF2 its top was over 0.1 eV lower (about 14% of a typical barrier) in 24, and that much higher in 11. Only 10 of the lower ones were converged saddles that lead to the products, and those were at most 0.5 eV lower.", "As a test of the program alone, VASP made r²SCAN+rVV10 single points on the same structures for 1099 steps of smaller fragments without spin. Its barriers differed from our DFT code's by a mean 0.004 eV (0.6% of their mean size), and by at most 0.03."], "outcome": "The top is a saddle that was converged on DFT's forces, with a negative curvature along its mode. DFT relaxations from its two sides gave the structures before and after it. Those could stop at 0.05 eV/Å, so either may be a shelf and no true minimum. It's the highest point of a path of several stages, not all of which DFT followed.", "top_above_the_reactants_eV": {"rev-vdW-DF2": 0.95, "r²SCAN+rVV10": 1.14, "optB88-vdW": 0.99, "RPBE": 1.03, "range": "0.19 eV, 18% of their mean size (0.19 eV without RPBE)"}, "reaction_energy_eV": {"rev-vdW-DF2": 0.39, "r²SCAN+rVV10": 0.66, "optB88-vdW": 0.41, "RPBE": -0.14, "range": "0.80 eV, 200% of their mean size (0.27 eV without RPBE)", "signs": "differ, but only by RPBE's"}, "rates": {"about": "By transition-state theory, at kT/h over the highest in free energy of the top and the two sides, with no tunnelling, diffusion or count of equivalent paths. Where two fragments meet, a constant is per site, and is to be multiplied by both coverages. The adsorbate's atoms vibrate harmonically on a rigid slab, with imaginary modes and those under 50 cm⁻¹ raised to that, which understates the entropy of what is loosely bound.", "°C": [200, 300, 400], "forward": {"rev-vdW-DF2_zero_point_change_to_the_top_eV": -0.09, "rev-vdW-DF2_prefactor_over_the_top_at_300_°C_per_s": "2.1e+13", "log10_rate_constant_per_s": {"rev-vdW-DF2": [4.1, 5.8, 7.0], "r²SCAN+rVV10": [2.0, 4.1, 5.5], "optB88-vdW": [3.7, 5.4, 6.7], "RPBE": [3.2, 5.0, 6.3], "range": [2.1, 1.7, 1.5], "range_without_RPBE": [2.1, 1.7, 1.5]}}, "backward": {"rev-vdW-DF2_zero_point_change_to_the_top_eV": -0.21, "rev-vdW-DF2_prefactor_over_the_top_at_300_°C_per_s": "6.8e+11", "log10_rate_constant_per_s": {"rev-vdW-DF2": [8.1, 8.8, 9.3], "r²SCAN+rVV10": [8.9, 9.4, 9.8], "optB88-vdW": [7.9, 8.6, 9.1], "RPBE": [1.6, 3.4, 4.7], "range": [7.3, 6.0, 5.1], "range_without_RPBE": [1.0, 0.8, 0.7]}}}, "in_rev-vdW-DF2": {"apart": {"Ni(dmap)2*": "Ni to 2 Ni; O to 1 Ni (×2)", "H*": "H to 3 Ni", "Ni(dmap)*": "Ni to 3 Ni; O to 1 Ni", "Hdmap*": "N to 1 Ni"}, "along_the_path": {"before": {"eV_against_the_top_on_the_structures_mesh": -0.51, "parting_Ni1–O27_Å": 1.85, "forming_O27–H40_Å": 2.66, "bonded": "Ni to 3 Ni; O to 1 Ni; N to 1 Ni; H to 3 Ni"}, "top": {"eV_against_the_top_on_the_structures_mesh": 0.0, "parting_Ni1–O27_Å": 1.96, "forming_O27–H40_Å": 1.44, "bonded": "Ni to 3 Ni; O to 1 Ni; N to 1 Ni; H to 1 Ni"}, "after": {"eV_against_the_top_on_the_structures_mesh": -0.57, "parting_Ni1–O27_Å": 2.21, "forming_O27–H40_Å": 0.99, "bonded": "Ni to 3 Ni; O to 1 Ni; N to 1 Ni"}}, "at_the_top": {"bonds_to_the_slab_Å": {"Ni1–Ni(s)": [2.37, 2.45, 2.64], "O8–Ni(s)": [1.96], "N31–Ni(s)": [2.21], "H40–Ni(s)": [1.74]}, "own_bonds_Å": {"C2–C6": 1.52, "Ni1–O8": 1.92, "C6–O8": 1.44, "C6–C9": 1.52, "Ni1–N12": 2.11, "C9–N12": 1.48, "N12–C13": 1.47, "N12–C17": 1.47, "C21–C25": 1.52, "Ni1–O27": 1.96, "C25–O27": 1.43, "C25–C28": 1.54, "C28–N31": 1.49, "N31–C32": 1.48, "N31–C36": 1.48}, "bader_charge_e": -0.17, "bader_charges_e": {"Ni1": 0.63, "C2": 0.0, "C6": 0.49, "O8": -1.01, "C9": 0.29, "N12": -0.94, "C13": 0.29, "C17": 0.31, "C21": 0.02, "C25": 0.48, "O27": -0.97, "C28": 0.28, "N31": -0.91, "C32": 0.28, "C36": 0.28}, "work_function_eV": {"clean": 5.34, "with_it": 3.57}, "d_band_centre_of_the_bonded_atoms_when_clean_eV": -1.46, "moment_of_the_cell_μB": {"clean": 64.57, "with_it": 64.66}, "largest_move_of_a_slab_atom_Å": 0.28, "wavenumbers_cm-1": "1118i 45 52 62 66 82 90 104 114 126 143 156 169 188 192 202 204 215 223 228 241 262 265 271 291 311 315 338 355 370 381 404 439 445 467 477 505 519 541 568 668 817 821 826 853 878 891 906 910 972 989 994 995 1010 1014 1046 1066 1073 1079 1085 1110 1113 1141 1149 1153 1171 1206 1235 1236 1251 1278 1281 1306 1312 1342 1343 1349 1352 1376 1381 1396 1400 1407 1408 1415 1420 1422 1424 1426 1427 1431 1433 1435 1439 1448 1453 2517 2835 2845 2859 2865 2867 2872 2887 2887 2905 2934 2936 2951 2955 2955 2967 2992 2999 3000 3000 3001 3014 3015 3044", "structure_Å": "Ni1 0.00 0.00 1.98; C2 1.28 3.80 3.12; H3 0.46 4.47 2.83; H4 1.69 4.14 4.09; H5 2.08 3.88 2.36; C6 0.78 2.37 3.24; H7 0.03 2.35 4.06; O8 0.09 1.91 2.06; C9 1.90 1.39 3.55; H10 2.63 1.43 2.72; H11 2.42 1.64 4.49; N12 1.36 0.01 3.60; C13 2.43 -0.99 3.43; H14 1.98 -1.99 3.38; H15 2.97 -0.80 2.49; H16 3.14 -0.96 4.28; C17 0.66 -0.25 4.86; H18 1.35 -0.19 5.72; H19 0.22 -1.26 4.82; H20 -0.15 0.48 5.01; C21 -2.54 -2.70 3.85; H22 -3.62 -2.73 4.05; H23 -2.01 -2.51 4.79; H24 -2.23 -3.68 3.46; C25 -2.21 -1.63 2.82; H26 -2.79 -1.89 1.88; O27 -0.81 -1.70 2.53; C28 -2.64 -0.20 3.21; H29 -2.85 -0.15 4.30; H30 -1.81 0.50 3.00; N31 -3.82 0.34 2.48; C32 -3.98 1.75 2.93; H33 -4.11 1.78 4.03; H34 -3.10 2.33 2.64; H35 -4.87 2.19 2.45; C36 -5.03 -0.41 2.89; H37 -5.92 0.05 2.44; H38 -4.97 -1.45 2.55; H39 -5.13 -0.39 4.00; H40 -0.78 -2.49 1.32; Ni(s) 0.09 -1.75 0.01; Ni(s) -1.19 0.36 -0.04; Ni(s) 1.34 0.36 -0.03; Ni(s) 0.09 2.51 0.19; Ni(s) -3.66 0.37 0.28"}}, "notes": ["Whatever has over nine atoms other than H is in a wider cell than the rest. Each energy is taken against its own cell's clean slab."], "run_times": ["a search for a fragment's poses with the learned potential PET-MAD (139 atoms): 2,435 s on 16 vCPUs (AMD EPYC).", "a search for a step's saddles with the learned potential PET-MAD (140 atoms): 6,883 s on 16 vCPUs (AMD EPYC).", "rev-vdW-DF2 search for a saddle and its ends in our DFT code, with the learned potential PET-MAD choosing the steps (140 atoms): 4,574 s on 16 vCPUs (Intel Xeon).", "rev-vdW-DF2 relaxation of a slab in our DFT code (100 atoms): 535 s on 16 vCPUs (Intel Xeon).", "rev-vdW-DF2 single point on a slab in our DFT code, with a search for lower electronic states, 3 runs (100 to 140 atoms): 339 to 577 s each on 16 vCPUs (AMD EPYC, Intel Xeon).", "r²SCAN+rVV10 single point on a slab in our DFT code, with a search for lower electronic states, 2 runs (100 to 140 atoms): 732 to 909 s each on 16 vCPUs (Intel Xeon).", "optB88-vdW single point on a slab in our DFT code, with a search for lower electronic states, 2 runs (100 to 140 atoms): 377 to 526 s each on 16 vCPUs (AMD EPYC, Intel Xeon).", "RPBE single point on a slab in our DFT code, with a search for lower electronic states, 2 runs (100 to 140 atoms): 320 to 389 s each on 16 vCPUs (AMD EPYC, Intel Xeon).", "searches for saddles and their ends with a learned potential, and not DFT (140 atoms): 25 s on one shared H100.", "rev-vdW-DF2 force constants of an adsorbate by finite differences in our DFT code, 7 runs (140 atoms): 1,610 to 6,750 s each on 16 vCPUs (AMD EPYC, Intel Xeon)."]}